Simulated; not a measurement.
{"formula": "SrCu2GeS4", "space_group": "C2", "property": "relaxed structure and formation energy", "method": {"name": "r²SCAN", "program": "dft", "known_error": "On compounds other than oxides and halides in our tests, it missed measured formation enthalpies by 0.06 eV per atom and volumes by 1.6% on average. Its competing phases and elements may have used any of our builds. Put on one zero, their energies agreed within 0.13 meV per atom in nine of ten, but about one magnetic run in fifty ended in another state."}, "notes": ["A learned potential took the relaxation's first steps, and DFT finished it. No distortion of lower symmetry was looked for, except any that an order of spins or orbitals brings, so the crystal may be unstable against one.", "The hull is built from a list of measured and predicted phases of these elements, in the same method. Most of those were relaxed by a learned potential and then loosely by DFT, which in a few left the potential's cell as it was.", "In our tests the cohesive energies of 22 transition metals missed by 0.4 eV per atom on average, and a compound carries its elements' errors in proportion.", "A label such as S1 counts that element's sites, in the structure's order.", "r²SCAN puts Cu's and Ag's filled d levels too high, so such a compound's gap is typically 0.6 to 1.1 eV too narrow, and can close."], "structure": {"cell": {"a": 10.274, "b": 6.196, "c": 7.14, "beta": 131.76}, "sites": [["Sr", "2a", 0, 0, 0], ["Cu", "4c", 0.1915, 0.9521, 0.6235], ["Ge", "2b", 0, 0.5046, 0.5], ["S", "4c", 0.1649, 0.7196, 0.8349], ["S", "4c", 0.1693, 0.2846, 0.4922]], "relaxed_in": "r²SCAN", "before_relaxation": {"source": "a calculated one from the Alexandria database", "space_group": "C2", "cell": {"a": 10.33, "b": 6.243, "c": 7.216, "beta": 131.82}, "sites": [["Sr", "2a", 0, 0, 0], ["Cu", "4c", 0.1876, 0.9533, 0.6203], ["Ge", "2b", 0, 0.5054, 0.5], ["S", "4c", 0.1662, 0.7205, 0.8354], ["S", "4c", 0.1719, 0.2856, 0.4951]]}}, "values": {"formation_energy_eV_per_atom": -0.906, "energy_above_hull_meV_per_atom": 38, "cohesive_energy_eV_per_atom": 4.07, "band_gap_eV": 1.19, "gap_is_direct": true, "least_direct_gap_eV": 1.19, "density_g_per_cm3": 4.07, "volume_Å3_per_atom": 21.19, "magnetic_order": "none", "dimensions_of_bonding": 3, "is_polar": true, "nearest_neighbours_Å": {"Cu–S": 2.21, "Ge–S": 2.23, "Sr–S": 3.11}, "neighbours": {"Sr": "8 S at 3.11 to 3.22 Å", "Cu": "3 S (1 at 2.21, 1 at 2.23 and 1 at 2.32 Å) [CuS₃, flat, with angles of 100, 110 and 150°]", "Ge": "4 S (2 at 2.23 and 2 at 2.24 Å) [GeS₄ tetrahedron, angles 105 to 113°]", "S1": "1 Ge at 2.23 Å, 1 Cu at 2.23 Å (Ge–S–Cu 90°) and 2 Sr at 3.11 and 3.15 Å", "S2": "2 Cu at 2.21 and 2.32 Å, 1 Ge at 2.24 Å and 2 Sr at 3.17 and 3.22 Å"}, "shortest_distances_of_other_pairs_Å": {"Cu–Cu": 3.06, "Cu–Ge": 3.17, "Sr–Cu": 3.48, "Sr–Ge": 3.83}, "lowest_mixture_of_other_formulas": [{"formula": "Cu5Ge2S7", "space_group": "C2", "share_of_atoms": 0.7, "formation_energy_eV_per_atom": -0.427, "structure_is_by_analogy": true}, {"formula": "SrS", "space_group": "Fm-3m", "share_of_atoms": 0.2, "formation_energy_eV_per_atom": -2.464, "structure_is_from": "the Materials Project"}, {"formula": "Sr2GeS4", "space_group": "P2_1/m", "share_of_atoms": 0.087, "formation_energy_eV_per_atom": -1.635, "structure_is_from": "the Materials Project"}, {"formula": "Ge", "share_of_atoms": 0.013}], "energy_above_that_mixture_meV_per_atom": 29}, "measured": ["Measured on Cu2SrGeS4 (trigonal): band gap 2.8 eV.", "Measured on Cu2SrGeS4 (trigonal): density 4 g/cm³ (directly measured density).", "Measured on Cu2SrGeS4 (trigonal): density 4.12 g/cm³ (calculated from X-ray cell).", "Measured on SrCu2GeS4 (P32): volume 20.81 Å³/atom (diffraction)."], "notes_on_the_results": {"notes": ["Through its 8 S, Sr shares edges with 4 Cu and 2 Ge, and corners with 8 Sr, 4 Cu and 4 Ge. Through its 3 S, Cu shares edges with 2 Sr, and corners with 2 Sr, 2 Cu (Cu–S–Cu 131°) and 3 Ge. Through its 4 S, Ge shares edges with 2 Sr, and corners with 4 Sr and 6 Cu.", "The formation energy is relative to fcc Sr (ferromagnetic in r²SCAN, unlike the real metal; the moments lower that metal by about 8 meV per Sr atom), fcc Cu, diamond Ge and orthorhombic S₈.", "The crystal lies 38 meV per atom above another structure of this formula, one from the Materials Project in space group P3_221. That structure has a formation energy of −0.944 eV per atom and 20.7 Å³ per atom, and is listed with 24 atoms in its primitive cell. On its own mesh of k-points, that structure's gap is 1.5 eV in r²SCAN. The Materials Project or the COD lists a sample in that space group.", "No moments survive from a start with parallel spins.", "The band gap is direct, at the zone-boundary point k = (1, 0, 0). Here k is in the reciprocal axes of the conventional cell."]}, "run_times": {"relaxation_and_ground_state": ["The learned potential PET-MAD, first guess at the structure, which DFT may not use (8 atoms): 14 s on 4 vCPUs (AMD EPYC).", "r²SCAN single point, 2 runs (8 atoms): 21 s (60 k-points, spin-polarised) and 25 s (240 k-points) on 4 vCPUs (AMD EPYC).", "r²SCAN relaxation (8 atoms, 60 k-points, 7 steps): 24 s on 4 vCPUs (AMD EPYC).", "r²SCAN single point with band energies, 2 runs (8 atoms, 60 k-points): 9 s (bands at 5 k-points) and 23 s (bands at 115 k-points) on 4 vCPUs (AMD EPYC).", "Together these used 7.7 vCPU-minutes."]}}